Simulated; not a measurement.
{"formula": "Sr3GeO5", "space_group": "I4cm", "property": "relaxed structure and formation energy", "method": {"name": "r²SCAN", "program": "dft", "known_error": "On oxides and halides in our tests, it missed measured formation enthalpies by 0.07 eV per atom and volumes by 1% on average. Its competing phases and elements may have used any of our builds. Put on one zero, their energies agreed within 0.13 meV per atom in nine of ten, but about one magnetic run in fifty ended in another state."}, "notes": ["A learned potential took the relaxation's first steps, and DFT finished it. No distortion of lower symmetry was looked for, except any that an order of spins or orbitals brings, so the crystal may be unstable against one.", "The hull is built from a list of measured and predicted phases of these elements, in the same method. Most of those were relaxed by a learned potential and then loosely by DFT, which in a few left the potential's cell as it was.", "A label such as Sr1 counts that element's sites, in the structure's order.", "The formation energy is relative to fcc Sr (ferromagnetic in r²SCAN, unlike the real metal; the moments lower that metal by about 8 meV per Sr atom), diamond Ge and O₂ molecules.", "The relaxed crystal is itself among the listed phases, one from the Materials Project.", "The gap in r²SCAN is typically 20 to 30% too narrow, by our tests."], "values": {"formation_energy_eV_per_atom": -2.773, "energy_above_hull_meV_per_atom": 24, "cohesive_energy_eV_per_atom": 5.38, "band_gap_eV": 3.48, "gap_is_direct": true, "least_direct_gap_eV": 3.48, "density_g_per_cm3": 5.18, "volume_Å3_per_atom": 14.81, "magnetic_order": "none", "dimensions_of_bonding": 3, "is_polar": true, "nearest_neighbours_Å": {"Ge–O": 1.75, "Sr–O": 2.44}, "neighbours": {"Sr1": "10 O at 2.60 to 3.04 Å", "Sr2": "8 O at 2.44 to 2.82 Å", "Ge": "4 O at 1.75 Å [GeO₄ tetrahedron, angles 103 to 113°]", "O1": "6 Sr (4 at 2.53, 1 at 2.60 and 1 at 3.04 Å)", "O2": "1 Ge at 1.75 Å and 5 Sr (1 at 2.46, 2 at 2.82 and 2 at 2.83 Å)", "O3": "1 Ge at 1.75 Å and 5 Sr (1 at 2.44, 2 at 2.81 and 2 at 2.92 Å)"}, "shortest_distances_of_other_pairs_Å": {"Sr–Ge": 3.31, "Sr–Sr": 3.51}, "lowest_mixture_of_other_formulas": [{"formula": "Sr2GeO4", "space_group": "Pna2_1", "share_of_atoms": 0.778, "formation_energy_eV_per_atom": -2.746, "structure_is_from": "the Materials Project"}, {"formula": "SrO", "space_group": "Fm-3m", "share_of_atoms": 0.222, "formation_energy_eV_per_atom": -2.976, "structure_is_from": "the Materials Project"}], "energy_above_that_mixture_meV_per_atom": 24}, "structure": {"cell": {"a": 6.878, "c": 11.27}, "sites": [["Sr", "4a", 0, 0, 0], ["Sr", "8c", 0.1804, 0.6804, 0.2411], ["Ge", "4b", 0.5, 0, 0.4899], ["O", "4a", 0, 0, 0.2303], ["O", "8c", 0.1406, 0.6406, 0.5869], ["O", "8c", 0.1407, 0.6407, 0.8928]], "relaxed_in": "r²SCAN", "before_relaxation": {"source": "a calculated one from the Materials Project", "space_group": "I4cm", "cell": {"a": 6.979, "c": 11.353}, "sites": [["Sr", "4a", 0, 0, 0], ["Sr", "8c", 0.1824, 0.6824, 0.2458], ["Ge", "4b", 0.5, 0, 0.4942], ["O", "4a", 0, 0, 0.2375], ["O", "8c", 0.141, 0.641, 0.5906], ["O", "8c", 0.1408, 0.6408, 0.8955]]}}, "notes_on_the_results": {"notes": ["Through its 10 O, Sr1 shares faces with 8 Sr, edges with 4 Sr and 4 Ge, and corners with 10 Sr. Through its 8 O, Sr2 shares faces with 9 Sr, edges with 2 Ge, and corners with 6 Sr and 2 Ge. Through its 4 O, Ge shares edges with 8 Sr, and corners with 4 Sr.", "Another structure of this formula, one from the Materials Project in space group P4/ncc, lies 18 meV per atom below the crystal. That structure has a formation energy of −2.791 eV per atom and 15.5 Å³ per atom, and is listed with 36 atoms in its primitive cell. On its own mesh of k-points, that structure's gap is 3.7 eV in r²SCAN.", "No moments survive from a start with parallel spins.", "The band gap is direct, at Γ."]}, "run_times": {"relaxation_and_ground_state": ["r²SCAN single point (18 atoms, 32 k-points, spin-polarised): 25 s on 4 vCPUs (Intel Xeon Platinum 8259CL).", "r²SCAN relaxation, 2 runs (18 atoms): 12 s (144 k-points, 2 steps) and 24 s (32 k-points, 6 steps) on 4 vCPUs.", "r²SCAN single point with band energies, 4 runs (18 atoms, 32 k-points): from 6 s (bands at 4 k-points) to 53 s (bands at 42 k-points) on 4 vCPUs, summing to 97 s.", "Together these used 11 vCPU-minutes."]}}